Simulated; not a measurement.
{"formula": "HfIr", "space_group": "P2_1/m", "property": "optical response and colour of a metal", "method": {"name": "r²SCAN", "program": "dft", "known_error": "In our tests on 21 metals, its reflectance near 633 nm missed the measured one by 4 percentage points in the median, but by 19 to 28 in copper, TiN and AuAl₂, and in an earlier test by 38 in VN."}, "notes": ["The spectrum is that of independent particles, without local fields or spin–orbit coupling. The free electrons' damping isn't calculated, but taken as 0.1 eV. The transitions between bands are smeared by 0.1 eV, and their lifetimes, which would smooth peaks and dips, are left out.", "A reflectance is a flat surface's at normal incidence, and the colour is that of its mirror reflection in daylight. They and ε are means over polarisations. The film is free-standing and has that mean ε, and the sunlight is AM1.5G. The sphere is far smaller than the wavelength, and a value for a range is a mean over photon energy.", "The lowest plasmon is taken as the first energy at which ε₁ rises through zero with an ε₂ under 2, or under 5 if that zero is sharp. The strongest peak of energy loss can lie far higher. Over 8 eV ε₁ often grazes zero, so the plasmon can be many eV wide, and another zero could have counted. Its energy hasn't been tested against measurement."], "values": {"unscreened_plasma_energy_of_free_electrons_eV": 4.91, "least_unscreened_plasma_energy_over_polarisations_eV": 3.85, "polarisation_of_plasmon_and_onset": "in the direction in which the crystal conducts best", "lowest_plasmon_eV": 16.03, "interband_onset_eV": null, "reflectance_percent": {"450 nm": 45, "550 nm": 49, "633 nm": 53, "650 nm": 54}, "permittivity_at_633_nm": {"ε1": 1.4, "ε2": 20}, "interband_ε2": {"0.5 eV": 23, "0.75 eV": 29, "1 eV": 33, "1.25 eV": 35, "1.5 eV": 25, "2 eV": 19, "3 eV": 17, "5 eV": 16}, "colour_CIELAB": {"L*": 76, "a*": 1, "b*": 5, "C*": 5}, "sunlight_absorbed_by_an_opaque_piece_percent": 44, "daylight_through_a_10_nm_film_percent": 25, "width_of_hyperbolic_range_eV": 0.0, "absorption_of_a_small_sphere_in_water_um2_per_um3": {"400 to 700 nm": 13, "700 to 1350 nm": 4.8}, "mean_interband_ε2_from_800_to_2500_nm": 30}, "structure": {"cell": {"a": 3.098, "b": 4.53, "c": 5.105, "beta": 100.01}, "sites": [["Hf", "2e", 0.0909, 0.25, 0.2797], ["Ir", "2e", 0.4386, 0.25, 0.8091]], "relaxed_in": "r²SCAN", "starting_structure": "a calculated one from the Materials Project"}, "ground_state": {"method": "r²SCAN", "program": "dft", "energy_above_hull_meV_per_atom": 50, "magnetic_order": "none"}, "notes_on_the_results": {"notes": ["The free electrons' plasma energy is 4.91 eV (5.9 along b, 4.7 along a and 3.9 perpendicular to the ab plane). The plasmon is given for light polarised in the direction in which the crystal conducts best. That polarisation's ε₁ first rises through zero at 1.98 eV, but with an ε₂ of 14 that is too damped to count as a plasmon. The lowest zero that is sharp, or has little loss, is the plasmon at 16.03 eV.", "Up to 8 eV, the mean ε₂ of the transitions between bands has local peaks of 36 at 1.2 eV and 16 at 4.8 eV. For light polarised in the direction in which the crystal conducts best, the ε₂ of the transitions between bands is already over 1 at 0.3 eV, the lowest energy that is looked at, so no onset is given. A clear window, in which it stays under 1 just above the plasmon, is looked for only where the plasmon lies under 5 eV.", "At 633 nm, by axis, ε is −4.0 + 23i along a, −0.17 + 15i along b and 8.5 + 22i perpendicular to the ab plane. Depending on the polarisation, the reflectance runs from 49 to 59%, a contrast of 10 points.", "The absorption of a small sphere of it in water has no strong, clear peak between 0.5 and 5 eV, but rises to 33 μm² per μm³ by 5 eV. The sphere's plasmon needs ε₁ near −3.5 and a small ε₂.", "From 0.64 eV to 2.62 eV, ε₁ is negative for one polarisation and positive for another, and that is the widest of several such stretches. But to count as hyperbolic it has to be larger in size than ε₂ in both, and no such range is 0.05 eV wide. Within that stretch it comes nearest at 1.60 eV, where ε is −7.8 + 18i along b and 10 + 23i nearly perpendicular to the ab plane.", "The remaining notes are on the crystal's structure and ground state.", "The crystal lies 50 meV per atom above another structure of this formula, one built by analogy with a form of ZrIr, in space group Cmcm."]}, "run_times": {"this_property": ["r²SCAN single point with independent-particle optics (4 atoms, 864 k-points, 432-point k-mesh for the optics, 86 bands, k·p interpolation between the k-points): 2.2 min on 4 vCPUs (Intel Xeon)."]}}